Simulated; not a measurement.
{"formula": "YSc5", "space_group": "Cm", "property": "plasma frequency and Fermi velocity", "method": {"name": "r²SCAN", "program": "The DFT code and BoltzTraP2 26.3.1", "known_error": "In our tests on 28 metals, its plasma frequencies missed the measured ones by 13% in the median and were mostly too high, most of all in the magnets Fe and FeSn, at 1.7 and 2.6 times the measured."}, "notes": ["BoltzTraP2 interpolated the bands from 1006 irreducible k-points. The sums over the Fermi surface are at 300 K, without spin–orbit coupling. The plasma frequency is Drude's, unscreened. All electrons are taken to have one mean free path λ, which isn't calculated. Correlations that make electrons heavier are left out.", "These are the figures of the magnetic order that is given, and can change much with that order.", "The remaining notes are on the crystal's structure and ground state.", "r²SCAN can give a metal moments that are too large, or that the real one lacks, and can choose the wrong order."], "caution": "The crystal's structure or ground state is in some doubt; see the notes after the results.", "values": {"plasma_frequency_eV": 2.69, "rms_fermi_velocity_1e5_m_per_s": 2.94, "resistivity_times_mean_free_path_1e-16_ohm_m2": 21.0, "lowest_plasma_frequency_eV": 2.41, "highest_plasma_frequency_eV": 3.04, "resistivity_times_mean_free_path_along_best_axis_1e-16_ohm_m2": 16.5, "resistivity_times_mean_free_path_along_worst_axis_1e-16_ohm_m2": 26.0, "spin_polarisation_of_current_percent": 22}, "structure": {"cell": {"a": 12.309, "b": 3.357, "c": 7.935, "beta": 105.12}, "sites": [["Y", "2a", 0, 0, 0], ["Sc", "2a", 0.0523, 0, 0.604], ["Sc", "2a", 0.3282, 0, 0.6571], ["Sc", "2a", 0.3832, 0, 0.2801], ["Sc", "2a", 0.6667, 0, 0.3363], ["Sc", "2a", 0.7236, 0, 0.9374]], "relaxed_in": "r²SCAN", "starting_structure": "a calculated one from the Alexandria database"}, "ground_state": {"method": "r²SCAN", "program": "dft", "energy_above_hull_meV_per_atom": 28, "magnetic_order": "ferromagnetic", "kind_of_order_is_decided_in_this_method": false}, "notes_on_the_results": {"notes": ["The plasma frequency is 3.04 eV at 2° from [10−1], 2.58 along b and 2.41 at 26° from the normal to the ab plane, with a root mean square of 2.69.", "The resistivity times λ is 16.5 × 10⁻¹⁶ Ω m² at 2° from [10−1], 22.7 along b and 26.0 at 26° from the normal to the ab plane, with a harmonic mean of 21.0.", "The mean plasma frequency is 2.10 eV for the majority spin and 1.68 eV for the minority spin, which add in squares. In these sums the two spins have 0.37 and 0.47 states per eV and atom, with root-mean-square velocities of 3.46 and 2.45 × 10⁵ m/s. With one relaxation time, the current's spin polarisation is 22%, in favour of the majority spin.", "The remaining notes are on the crystal's structure and ground state.", "The magnetic order is undecided, since the lowest states are too close to rank with confidence."]}, "run_times": {"this_property": ["r²SCAN single point with band energies, 5 runs (6 atoms, 640 k-points, spin-polarised): from 38 s (bands at 320 k-points) to 64 s (bands at 1,006 k-points) on 16 vCPUs (AMD EPYC), summing to 4.0 min.", "BoltzTraP2, band interpolation and Boltzmann transport, 3 runs (6 atoms, 13 bands): from 4 s (138 irreducible k-points) to 9 s (1,006 irreducible k-points) on 4 vCPUs (AMD EPYC), summing to 18 s.", "Together these used 65 vCPU-minutes."]}}